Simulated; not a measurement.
{"what": "Modifying a surface, as before an etch: added HBr, on bare GaAs(110)", "coverage": "6 HBr molecules in the cell, which is 4.4 per nm², or 1 for each (1×1) cell of the unreconstructed face", "series": "The coverage changes, through 1, 3, 6, 9 and 12 in the cell.", "method": "Plane-wave PAW DFT in our DFT code, with a smooth cutoff centred on 570 eV, a Γ-centred 3×3 mesh, a dipole correction, and Gaussian smearing of 0.02 eV, extrapolated to zero. Slabs and gases were relaxed in r²SCAN+rVV10. RPBE, rev-vdW-DF2 and HSE06 are single points on the r²SCAN+rVV10 structures and lattice, and of those only rev-vdW-DF2 has dispersion. The cell keeps the untreated lattice, so a modified layer can be strained. Energies have no zero-point, thermal or spin–orbit terms, and none is a barrier. Each slab's energy had a search for lower electronic states, spin-polarised ones included (a lighter one in HSE06). Each gas is the lowest of a few shapes, in each functional's own lowest spin, which needn't be the measured ground state.", "starting_surface": "Ga₃₀As₃₀, over 135.3 Å². The slab was cut from the bulk crystal, with 5 atomic layers and a bare, relaxed back. The lowest 2 are held.", "search": "Basin hopping with short anneals, on the learned potentials PET-MAD-XS and PET-MAD-S (1.6), which have no spin, tried 15,384 structures, with the added atoms on the surface, in its bonds and beneath it. The lowest structures on like materials, at a neighbouring coverage (after a further search) and with other added elements were also tried here, first on a learned potential. The surface's own atoms could move, but none was added or lost. A structure didn't count if a molecule had come off (but for a hydride that hydrogen bonds hold), if two like added atoms had bonded, if one lay among the held atoms, or if it stood over 6 Å above the starting top. DFT calculated 16 of them and relaxed 2, with PET-MAD-S choosing the optimiser's steps. The lowest in this cell needn't be the real surface's form, nor one that it can reach.", "known_errors": "This kind's check against measurements passed for structures, and missed for energies and levels. In r²SCAN+rVV10, 25 bond lengths of adatoms on metals, Si and Ge were off by a mean 1.3% (0.03 Å), and the commonest site was right in all 30 layers, though for I on Ni(100) the lowest structure was a rebuilt one, and not the measured overlayer. It overbound H, O, Cl and I on metals by a mean 12% of the bond to the free atom (0.41 eV in 14 cases, against a mark of 8%), and by 28% in the four with a halogen. On those 14, rev-vdW-DF2 erred by 12% and RPBE by 5%. They take the lowest calculated coverage, which can be below the measured one. In r²SCAN+rVV10, eight changes of a work function, ionisation energy or electron affinity were off by a mean 38% (0.51 eV, against a mark of 25%), and 11 of 12 measured signs were right. The largest error was 87% (2.6 eV), for O on diamond, where the search found a rebuilt layer that the real surface needn't have. No binding energy was checked on a semiconductor. Against nine measured enthalpies of reactions among main-group gases, the bare electronic energies were off by a mean 2% (0.16 eV) in r²SCAN+rVV10, 8% in RPBE, 5% in rev-vdW-DF2 and 2% in HSE06. Against four of tungsten's fluorides, which also lack spin–orbit coupling, r²SCAN+rVV10 overbound by a mean 7% (0.9 eV). Removal energies haven't been checked against measurements, and aren't etch rates. They can jump by several eV between coverages, with how well the hole heals. Of about 1,600 whose remaining atoms another calculation also reached, a fifth were over 10% lower with the rest in its lowest known form. RPBE's removal energies can be far below the others'. In one test each on Si, TiN and HfO₂, relaxing the slabs in RPBE at its own volume raised them by 1, 5 and 19% (up to 0.65 eV), which closed under a fifth of that difference. A second search, twice as hard and from another seed, ended over 0.05 eV a cell above or below the first in 3 of 78 plain overlayers, and in 33 of 76 rebuilt layers. Those 33 differed by a median 3% of the mean reaction energy (0.04 eV), and four by over 10%. On the same structures and one k-point, VASP differed from our DFT code by a mean 0.7% in both 173 reaction energies (0.01 eV) and 100 removal energies (0.03 eV).", "lowest_structure_in_r²SCAN+rVV10": "The added atoms lie on the surface, and break none of its back bonds. Still whole: 0 of the 6 HBr.", "reaction_energies_eV (negative is downhill)": [{"reaction": "HBr(g) → HBr(surface, split or whole)", "mean_from_the_starting_surface": {"r²SCAN+rVV10": -1.65, "RPBE": -0.9, "rev-vdW-DF2": -1.39, "HSE06": -1.35}, "methods_on_its_sign": "they agree", "mean_from_3_to_6_in_the_cell": {"r²SCAN+rVV10": -1.73, "RPBE": -0.91, "rev-vdW-DF2": -1.44, "HSE06": -1.41}}], "taking_off_an_atom": {"about": "The energy to take one atom of the surface into the gas, alone or with ligands from within 5 Å. PET-MAD-S ranked up to 12 unlike atoms that have enough within that reach, mostly with only their own and the nearest others, and DFT relaxed what the easiest of those left behind. That had no further search, so each value is an upper bound on its reaction's energy in this cell. A lone atom was taken from a modified site. Bonds and moves are net changes, since a like atom can drop into the hole. Only these products were tried.", "from_this_surface": [{"leaves_as": "GaBr(g)", "its_unpaired_electrons_in_r²SCAN+rVV10": 0, "energy_eV": {"r²SCAN+rVV10": 3.67, "RPBE": 1.89, "rev-vdW-DF2": 2.76, "HSE06": 3.08}, "methods_on_the_sign": "they agree", "bonds_cut": {"As–Ga": 3}, "net_bonds_gained_by_the_rest": {"As–As": 1}, "its_ligands": "It had 1 of its 1 ligand already.", "atoms_tried": 2, "largest_move_of_the_rest_Å": 1.95}, {"leaves_as": "GaBr₃(g)", "its_unpaired_electrons_in_r²SCAN+rVV10": 0, "energy_eV": {"r²SCAN+rVV10": 3.8, "RPBE": 1.77, "rev-vdW-DF2": 3.12, "HSE06": 2.97}, "methods_on_the_sign": "they agree", "bonds_cut": {"As–Ga": 3, "Ga–Br": 2}, "its_ligands": "It had 1 of its 3 ligands, and took 2 from other atoms.", "atoms_tried": 1, "largest_move_of_the_rest_Å": 0.75}, {"leaves_as": "AsBr₃(g)", "its_unpaired_electrons_in_r²SCAN+rVV10": 0, "energy_eV": {"r²SCAN+rVV10": 6.28, "RPBE": 3.33, "rev-vdW-DF2": 4.77, "HSE06": 5.29}, "methods_on_the_sign": "they agree", "bonds_cut": {"As–Ga": 3, "As–H": 1, "Ga–Br": 3}, "net_bonds_gained_by_the_rest": {"Ga–H": 1}, "its_ligands": "It had none of its 3 ligands, and took 3 from other atoms.", "atoms_tried": 1, "largest_move_of_the_rest_Å": 1.96}], "from_the_starting_surface": [{"leaves_as": "Ga(g)", "its_unpaired_electrons_in_r²SCAN+rVV10": 1, "energy_eV": {"r²SCAN+rVV10": 5.01, "RPBE": 3.89, "rev-vdW-DF2": 4.36, "HSE06": 4.7}, "methods_on_the_sign": "they agree", "bonds_cut": {"As–Ga": 3}, "net_bonds_gained_by_the_rest": {"As–As": 1}, "atoms_tried": 2, "largest_move_of_the_rest_Å": 1.27}]}, "the_modified_layer": {"about": "All in r²SCAN+rVV10, as means over each group. For the surface's own atoms, two numbers are the values before and after the modification. Bonds are judged by distance. A back bond joins two of the starting surface's atoms, other than H and terminal groups, and counts as broken once it's 25% longer or another atom has gone into it. ICOHP (more negative for a stronger covalent bond, and not a bond energy) and the bond order ICOBI come from our DFT code's own, still provisional projection, and compare only between bonds of the same elements. Bader's charges are left out where their basins are in doubt. Löwdin's depend on the projection, and show only trends.", "added_atoms": [{"atoms": "6 Br, bonded to 1 Ga", "height_over_those_Å": 1.91, "Bader_charge_e": -0.52, "Löwdin_charge_e": -0.2, "Br–Ga": {"length_Å": 2.317, "ICOHP_eV": -6.19, "ICOBI": 0.93}}, {"atoms": "6 H, bonded to 1 As", "height_over_those_Å": 1.21, "Bader_charge_e": -0.14, "Löwdin_charge_e": 0.08, "H–As": {"length_Å": 1.503, "ICOHP_eV": -6.11, "ICOBI": 0.93}}], "lowest_and_highest_added_atom_over_the_starting_top_Å": [0.9, 1.71], "mean_distance_to_the_nearest_like_added_atom_Å": {"H": 3.99, "Br": 3.99}, "the_surface's_atoms": [{"atoms": "6 As, bonded to 1 H of the added atoms", "rise_Å": -0.32, "Bader_charge_e": [-0.63, -0.3], "change_of_Löwdin_charge_e": 0.21, "back_bonds_an_atom": {"before": 3.0, "kept": 3.0}, "kept_back_bonds": {"to": "Ga", "length_Å": [2.435, 2.437], "ICOHP_eV": [-5.25, -5.04], "ICOBI": [0.933, 0.803]}}, {"atoms": "6 Ga, bonded to 1 Br of the added atoms", "rise_Å": 0.47, "Bader_charge_e": [0.68, 0.97], "change_of_Löwdin_charge_e": -0.04, "back_bonds_an_atom": {"before": 3.0, "kept": 3.0}, "kept_back_bonds": {"to": "As", "length_Å": [2.416, 2.437], "ICOHP_eV": [-5.45, -4.96], "ICOBI": [0.938, 0.791]}}], "broken_back_bonds_in_the_cell": 0}, "levels_eV": {"about": "The edges are the highest filled and lowest empty levels on the mesh, from the vacuum over the top face. The whole slab's are often states of its untreated back, so the upper half's take only levels with a third or more of their weight above about the starting slab's middle, and can jump by 1 eV or more as a level crosses that share. They are a thin slab's, which may be surface states, and aren't the bulk's ionisation energy or electron affinity.", "edges": {"r²SCAN+rVV10": {"before": {"whole_slab": [-5.17, -4.08], "upper_half": [-5.17, -4.08]}, "after": {"whole_slab": [-6.12, -4.83], "upper_half": [-6.12, -4.53]}}, "HSE06": {"before": {"whole_slab": [-5.33, -3.91], "upper_half": [-5.33, -3.91]}, "after": {"whole_slab": [-6.35, -4.71], "upper_half": [-6.35, -4.35]}}}, "rise_of_the_vacuum_level_over_the_held_atoms'_potential": {"r²SCAN+rVV10": 0.91, "RPBE": 0.96, "rev-vdW-DF2": 0.92, "HSE06": 0.99}}, "other_structures": {"others_that_r²SCAN+rVV10_relaxed_to_within_0.01_to_0.2_eV_a_cell": 0, "some_with_other_sites_or_bonds (which needn't be the next lowest)": [{"r²SCAN+rVV10_energy_above_this_one_eV_a_cell": 0.71, "added_atoms": "6 Br bonded to 1 Ga; 5 H bonded to 1 As; 1 H bonded to 1 As, with at least one of those over 0.6 Å above it. Broken bonds of the surface's own: 0."}]}, "structure": {"about": "Relaxed in r²SCAN+rVV10, in Cartesian Å, and without its 36 deepest atoms.", "cell": [[11.98, 0.0, 0.0], [0.0, 11.295, 0.0], [0.0, 0.0, 28.0]], "added": ["Br 0.00 4.28 12.17", "Br 0.00 9.93 12.17", "Br 7.99 4.28 12.17", "Br 3.99 4.28 12.17", "Br 7.99 9.93 12.17", "Br 3.99 9.93 12.17", "H 2.00 7.87 11.36", "H 9.98 7.87 11.36", "H 5.99 7.87 11.36", "H 5.99 2.22 11.36", "H 9.98 2.22 11.36", "H 2.00 2.22 11.36"], "others": ["Ga 3.99 11.24 10.26", "Ga 3.99 5.60 10.26", "Ga 7.99 11.24 10.26", "Ga 7.99 5.60 10.26", "Ga 0.00 11.24 10.26", "Ga 0.00 5.60 10.26", "As 5.99 1.33 10.14", "As 5.99 6.98 10.14", "As 9.98 1.33 10.14", "As 9.98 6.98 10.14", "As 2.00 1.33 10.14", "As 2.00 6.98 10.14", "As 0.00 9.87 8.24", "As 0.00 4.22 8.24", "As 3.99 9.87 8.24", "As 3.99 4.22 8.24", "As 7.99 9.87 8.24", "As 7.99 4.22 8.24", "Ga 2.00 8.46 8.20", "Ga 9.98 8.46 8.20", "Ga 5.99 8.46 8.20", "Ga 5.99 2.82 8.20", "Ga 9.98 2.82 8.20", "Ga 2.00 2.82 8.20"]}, "run_times": ["r²SCAN+rVV10 relaxation of the starting surface in our DFT code, with other functionals' single points (60 atoms): 781 s on 16 vCPUs (AMD EPYC).", "r²SCAN+rVV10 relaxations of a gas in our DFT code, with other functionals' single points, 5 runs (1 to 4 atoms): 138 to 657 s each on 8 vCPUs (AMD EPYC, Intel Xeon).", "relaxations with the treatment undone, on the learned potential PET-MAD-S (1.6): 30 s on 16 vCPUs (AMD EPYC 9755).", "r²SCAN+rVV10 relaxations of the surfaces that products leave behind, in our DFT code, with other functionals' single points (59 atoms): 2,454 s on 16 vCPUs (AMD EPYC).", "HSE06 single points in our DFT code, from r²SCAN+rVV10's states (60 atoms): 89 s on one H200.", "basin hopping on the learned potentials PET-MAD-XS and PET-MAD-S (1.6), 3 runs (72 atoms): 1,390 to 1,770 s each on 16 vCPUs (AMD EPYC).", "r²SCAN+rVV10 relaxations of a coverage's candidates in our DFT code, with other functionals' single points (72 atoms): 3,977 s on 16 vCPUs (Intel Xeon).", "relaxations with a learned potential, and not DFT, 3 runs (72 atoms): 1 s each on one shared H100.", "r²SCAN+rVV10 relaxations of the surfaces that products leave behind, in our DFT code, with other functionals' single points (70 atoms): 2,699 s on 32 vCPUs (AMD EPYC).", "HSE06 single points in our DFT code, from r²SCAN+rVV10's states (72 atoms): 167 s on one H100.", "a look for atoms to remove, on the learned potential PET-MAD-S (1.6): 19 s on 32 vCPUs (AMD EPYC 9755)."]}